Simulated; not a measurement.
{"formula": "Sc2Pt2In3Al", "space_group": "Cm", "property": "orbital make-up of the electronic states", "method": {"name": "r²SCAN, with Löwdin's projections of the states", "program": "our DFT code", "known_error": "In our tests on 61 crystals, our DFT code and VASP agreed within 0.05 eV on a centre and 1 point on a share nine times in ten, but another choice of orbitals often changes a share by 10 to 60% of itself, and typically moves a centre by 0.1 eV, or by 0.3 for an early metal's d and 0.7 for a metal's p."}, "notes": ["Our DFT code projects the states on free atoms' orbitals, made orthogonal by Löwdin's method, and our own script averages over energy, so counts and shares are approximate.", "A shell's centre is the mean energy of the middle 80% of its filled states, over all its element's atoms, and its marks are the means around their 10% and 90% points. Its count includes its share of the bonds, so a formally empty shell has one too.", "Energies are from the Fermi level, and states are counted down to −12 eV, or −17 for Sc 3d, In 5s, In 5p and Al 3p. A shell may have gaps between its marks, so its centre is a mean and needn't be a level. Weight in a distant band can pull a mark far out, and the centre too.", "Densities of states are of both spins, and are converged to about 5%, except beside narrow peaks and in dips. Those at the Fermi level are averaged over about 0.1 eV, so beside a steep edge they take in its tail.", "The rest of the states lies in shells that aren't named, such as most elements' outer s, or in no orbital, as between the atoms. Most metals' empty p shells aren't projected on, so their neighbours' counts and shares take in part of that weight.", "The d shell of Sc is wide enough to take in part of the neighbours' states, so its weight in the filled states and at the Fermi level can be too high.", "These states are calculated without spin–orbit coupling, which would split In 5p and Pt 5d."], "values": {"filled_shells": {"Sc 3d": {"electrons_per_atom": 1.7, "centre_eV": -1.96, "lower_mark_eV": -5.5, "upper_mark_eV": -0.2}, "Pt 5d": {"electrons_per_atom": 9.0, "centre_eV": -3.81, "lower_mark_eV": -5.1, "upper_mark_eV": -2.4}, "In 5s": {"electrons_per_atom": 1.1, "centre_eV": -6.25, "lower_mark_eV": -8.9, "upper_mark_eV": -1.9}, "In 5p": {"electrons_per_atom": 2.4, "centre_eV": -3.25, "lower_mark_eV": -7.2, "upper_mark_eV": -0.6}, "Al 3p": {"electrons_per_atom": 2.3, "centre_eV": -3.5, "lower_mark_eV": -7.3, "upper_mark_eV": -0.7}}, "states_at_the_fermi_level_per_eV_per_atom": 0.39, "mean_states_per_eV_per_atom_in_ranges_from_the_fermi_level": {"−1.5 to 0 eV": 0.51, "−0.3 to 0 eV": 0.47, "0 to 0.3 eV": 0.34, "0 to 1.5 eV": 0.58}, "shares_at_the_fermi_level_percent": {"Sc 3d": 48, "In 5p": 25, "Pt 5d": 9, "Al 3p": 7, "In 5s": 2, "the rest": 9}, "states_at_the_fermi_level_per_eV_per_atom_of_its_element": {"Sc 3d": 0.74, "Pt 5d": 0.14, "In 5s": 0.023, "In 5p": 0.26, "Al 3p": 0.22}}, "structure": {"cell": {"a": 10.09, "b": 4.265, "c": 7.341, "beta": 90.92}, "sites": [["Sc", "2a", 0, 0, 0], ["Sc", "2a", 0.1487, 0, 0.531], ["Pt", "2a", 0.274, 0, 0.9828], ["Pt", "2a", 0.8497, 0, 0.5167], ["In", "2a", 0.4287, 0, 0.2983], ["In", "2a", 0.4514, 0, 0.7089], ["In", "2a", 0.7028, 0, 0.2042], ["Al", "2a", 0.7232, 0, 0.8085]], "relaxed_in": "r²SCAN", "starting_structure": "a calculated one from the Open Quantum Materials Database"}, "ground_state": {"method": "r²SCAN", "program": "our DFT code", "energy_above_hull_meV_per_atom": 40, "magnetic_order": "none"}, "notes_on_the_results": {"notes": ["Within 1.5 eV of the Fermi level the density of states, per eV and atom and averaged over about 0.1 eV, is highest (1.02) at the upper end of that range. Within 1.5 eV of the Fermi level it is lowest (0.26) at +0.50 eV."]}, "run_times": {"this_property": ["Our DFT code, r²SCAN single point with density of states (8 atoms, 405 k-points, 2,601-point k-mesh for the density of states): 68 s on 16 vCPUs (AMD EPYC)."]}}